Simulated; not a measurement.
{"formula": "Tl2BeCl4", "space_group": "P2_1/m", "property": "refractive index and optical absorption", "method": {"name": "r²SCAN+rVV10 by independent particles, moved to HSE06's gap, without excitons, local fields, phonons or spin–orbit coupling", "program": "dft", "known_error": "In our tests on 54 crystals with direct gaps over 1.2 eV, it missed the refractive index measured below the gap by 3% on average, while Abbe numbers were about a quarter too high, and absorption near the edge was often only half the measured."}, "notes": ["If p, d or f levels of Tl form a band edge, spin–orbit coupling mixes them, which can shrink the spread between polarisations.", "The onsets share the error of HSE06's gap. In our tests on ten halides of Tl or Pb, HSE06 without spin–orbit coupling missed the measured gap by 0.3 eV on average, either way.", "In our tests on five halides of Tl or Pb, HSE06's gap with the coupling was 0.4 to 1.0 eV narrower than the measured one.", "Coordinates of k are in the reciprocal axes of the conventional cell.", "The remaining notes are on the crystal's structure and ground state.", "Without spin–orbit coupling, the gap in r²SCAN+rVV10 of a halide of Tl or Pb is typically about 10% too narrow.", "With spin–orbit coupling a gap in r²SCAN+rVV10 is usually too narrow, so it needn't be nearer the real one than the gap without."], "caution": "Some of these results are doubtful; see the notes after them.", "values": {"refractive_index_at_long_wavelengths": 1.96, "electronic_permittivity": 3.84, "refractive_index_at_589_nm": 2.01, "refractive_index_at_589_nm_by_polarisation": {"along b": 2.0, "nearly perpendicular to the bc plane": 2.02, "at 10° from c": 2.02}, "birefringence_at_long_wavelengths": 0.018, "birefringence_at_589_nm": 0.018, "abbe_number": 26, "onset_of_direct_absorption_at_1_per_μm_eV": 4.66, "onset_above_band_gap_eV": 0.09, "onset_of_direct_absorption_at_10_per_μm_eV": 5.15, "direct_absorption_at_589_nm_per_μm": 0, "efficiency_of_an_ideal_solar_cell_0.5_μm_thick_by_direct_absorption_percent": 0.0}, "structure": {"cell": {"a": 6.419, "b": 6.684, "c": 8.995, "beta": 110.03}, "sites": [["Tl", "2e", 0.1986, 0.25, 0.0279], ["Tl", "2e", 0.3299, 0.25, 0.5966], ["Be", "2e", 0.8245, 0.25, 0.2302], ["Cl", "2e", 0.5993, 0.25, 0.3417], ["Cl", "2e", 0.6694, 0.25, 0.9884], ["Cl", "4f", -0.0225, 0.5069, 0.7072]], "relaxed_in": "r²SCAN+rVV10", "starting_structure": "a calculated one from the Alexandria database"}, "ground_state": {"method": "r²SCAN+rVV10", "program": "dft", "energy_above_hull_meV_per_atom": 0, "magnetic_order": "none"}, "notes_on_the_results": {"notes": ["Every transition is moved up by 0.54 eV, which makes the least direct gap 4.62 eV, as in HSE06. The band gap in HSE06 is 4.56 eV, and without phonons nothing is absorbed between the two.", "The transition across r²SCAN+rVV10's least direct gap, at a point near k = (0.49, 0.35, 0.01), is allowed: its Kane energy 2|p|²/m is 1.50 eV, as a mean over polarisations. That is summed over the 2 transitions within about 0.03 eV of the lowest.", "Some polarisation reaches 1 per μm at 4.63 eV, and at 4.79 eV all of them do, a spread of 0.16 eV. The first polarisation lies at 11° from a and the last at 48° from c, 73° apart.", "Up to 12 eV, the mean ε₂, smoothed by 0.1 eV, has a peak of 6.9 at 6.8 eV.", "Spin–orbit coupling, which is left out, narrows the least direct gap by 0.28 eV, and may move the onsets by as much."]}, "run_times": {"this_property": ["HSE06 single point with band energies (14 atoms, 18 k-points, bands at 7 k-points): 13 s on 16 vCPUs (AMD EPYC).", "r²SCAN+rVV10 single point with independent-particle optics (14 atoms, 54 k-points, 122 bands, k·p interpolation between the k-points): 1.7 min on 4 vCPUs (Intel Xeon).", "r²SCAN+rVV10 single point with independent-particle optics (14 atoms, 54 k-points, 1 k-point for the optics, 33 empty bands): 56 s on 4 vCPUs (Intel Xeon).", "Together these used 14 vCPU-minutes."]}}